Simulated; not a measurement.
{"title": "On β-ZrF₄(100), Zn(acac)₂ hands one acac to one Zr atom, and leaves with one of the surface's halogen atoms", "sort": "barrier of a ligand exchange", "process": "A model of a step in thermal atomic layer etching. Materials and reagents are varied systematically, so this pair needn't be a known or workable etch.", "equation": "F* + Zn(acac)₂ → acac* + ZnF(acac)", "notation": "A star marks what is bound to the surface. Each gas is the one written molecule, though some would condense or form dimers, as those of Al and Ga do strongly. acac is acetylacetonate.", "surface": "β-ZrF₄(100). The reacting atom is one of the top Zr atoms, chosen for its low coordination. It starts with 6 F as neighbours, of which 1 F is terminal. Only paths that hand the ligand to that atom were searched.", "series": [{"series": "On fluorides and fluorinated surfaces, Zn(acac)₂ hands one acac to a metal atom, and leaves with one of the surface's halogen atoms", "what_changes": "the surface", "here": "β-ZrF₄(100)"}, {"series": "On β-ZrF₄(100), a reagent hands one acac to one Zr atom, and leaves with one of the surface's halogen atoms", "what_changes": "the reagent", "here": "Zn(acac)₂"}, {"series": "On β-ZrF₄(100), ZnL₂ hands one L to one Zr atom, and leaves with one of the surface's halogen atoms", "what_changes": "the ligand L", "here": "acac"}], "method": {"slab": "The slab was cut from the crystal, at r²SCAN+rVV10's lattice, as a stoichiometric and nonpolar one whose ending the learned potential PET-MAD chose. Both its sides were relaxed in r²SCAN+rVV10 before its lowest atoms were held. For this record DFT relaxed all but the 54 held atoms of the slab's 160 (Zr₃₂F₁₂₈), in a periodic cell of 12.59 by 12.59 Å at 75° (1.54 nm²) that is 32.5 Å high.", "dft": "Plane-wave PAW DFT, with a cutoff of 570 eV (around which the plane waves fade out), the Γ point alone, Gaussian smearing of 0.02 eV and a dipole correction. Each gas is one molecule in a box, at the same cutoff. Structures were converged on r²SCAN+rVV10's own forces, to 0.03 eV/Å unless a doubt says otherwise, by our optimiser, in which a learned potential only chooses the next point. Each energy is then a single point with a search for lower electronic states, magnetic ones included. The values in HSE06-D3(BJ), rev-vdW-DF2, RPBE and ωB97M-V are such single points on r²SCAN+rVV10's structures, and not those methods' own minima or saddles. RPBE has no dispersion term, so can put a state that dispersion binds, as it does a large adsorbed molecule, far too high.", "search": "Paths were searched with the potential PET-MAD (PET-MAD-S 1.6, learned from r²SCAN without spin), with D3(BJ) added. From 60 choices of reacting atoms it relaxed 336 poses with the bonds half made, tried to climb from 66 of them to saddles, and drove the bonds from 30 other starts, and found 13 paths, repeats included. The choices were of these sorts: Zn goes to a terminal F of the same Zr atom; Zn goes to a terminal F that isn't bonded to that Zr atom; Zn goes to a bridging F of the same Zr atom; Zn goes to a bridging F that isn't bonded to that Zr atom. One of the lowest paths was then tried in the DFT run that was kept. A path, or another reaction altogether, may exist. Where a path's products lie above its saddle, it was ranked mostly by their energy in the potential.", "warnings": "The optimiser's points go through the program's interface for dynamics, which can warn of a trajectory's energy whenever the search jumps to an unrelated structure. A real change of electronic state at a given structure shows against its single point, and is then listed as a doubt."}, "known_errors": ["This sort missed our check against the temperatures at which chlorosilanes begin to exchange Cl for F on fluoride powders, which tests only an order. Over 14 cases, the path's highest point over the free reagent in r²SCAN+rVV10 put 16 of 22 like pairs (73%) in the measured order, where the mark was 75% and chance gives 50%. No other reagent or sort of surface was tested. Si(CH₃)₄, which doesn't react, lay above SiCl₄ on 5 of the 5 fluorides that have both values, where the mark was 5 of 6. No single step's measured barrier was found.", "A search with twice the effort and another seed led DFT to a highest saddle or a product over 0.1 eV lower in 8 of 28 repeated cases (by up to 1.19 eV), and to another sort of outcome in 3. On bare oxides alone, it found a lower one in 4 of 7. A finer k-mesh changed 14 cases' energies by 0.003 eV on average (0.4% of their mean size), and by at most 0.01.", "Molecules and crystals passed our check of the changes between like cases, against measured or tabulated enthalpies, which include the vibrations that these energies lack. r²SCAN+rVV10's mean errors, with their shares of the enthalpies' mean size, were 0.17 eV (5%) for 19 sublimations of halides, 0.10 eV (9%) for 13 gaseous dimers and adducts, 0.31 eV (33%) for 9 gas reactions that each exchange two to four F for Cl (half of it from InF₃ alone) and 0.33 eV (35%) for 4 reactions that form gaseous acetylacetonates. In the first two groups its values mostly lie above the enthalpies. On r²SCAN+rVV10's structures the four shares were 4, 8, 50 and 52% in HSE06-D3(BJ); 11, 10, 39 and 46% in rev-vdW-DF2; 43, 42, 41 and 53% in RPBE; 4, 5, 35 and 24% in ωB97M-V.", "Energies are electronic ones, extrapolated to no smearing, with no zero-point, thermal or entropy terms and no spin–orbit coupling. They hold for this slab and coverage, and the slab's size wasn't varied for this case.", "No deeper bound state was searched for in this case."], "reacting_bonds": {"where_the_product's_search_began": "Zn goes to a terminal F of the same Zr atom", "bonds_to_form": ["O176–Zr25", "Zn161–F143"], "bonds_to_break": ["Zn161–O176", "Zn161–O182"], "bonds_free_to_break_or_stay": ["F143–Zr25"]}, "outcome": "No path for this step was found, so the barrier is unknown. The search ended thus: “The search hadn't ended after 540 DFT calculations.” The product is the lowest that a separate search with the potential found, relaxed by DFT.", "values": [{"quantity": "barrier", "definition": "No path was found.", "eV": null}, {"quantity": "adsorption energy", "definition": "The energy of the adsorbed complex less that of the reactants apart. It's negative where the gas binds. That state is a chemically bound adduct, with Zn161–F143 formed. Only places near the reacting sites were searched.", "eV": {"r²SCAN+rVV10": -1.91, "HSE06-D3(BJ)": -1.8, "rev-vdW-DF2": -1.46, "RPBE": 0.27, "ωB97M-V": -1.94}, "agreement": "The slab's 4 methods with dispersion agree on the sign, and span 0.48 eV, or 25% of r²SCAN+rVV10's value. RPBE, without dispersion, has the opposite sign to r²SCAN+rVV10."}, {"quantity": "reaction energy", "definition": "The energy of the products apart less that of the reactants apart. It's negative where the step releases energy.", "eV": {"r²SCAN+rVV10": -0.54, "HSE06-D3(BJ)": -0.56, "rev-vdW-DF2": -0.47, "RPBE": 0.28, "ωB97M-V": -0.61}, "agreement": "The slab's 4 methods with dispersion agree on the sign, and span 0.14 eV, or 26% of r²SCAN+rVV10's value. RPBE, without dispersion, has the opposite sign to r²SCAN+rVV10."}], "states": {"about": "All of these are r²SCAN+rVV10's, unless a key names another method. An atom's number is its place in the cell, and a bonded neighbour is any atom within about 1.3 times the sum of the covalent radii, which at a saddle can be a mere contact. Energies count from the surface before the step, with any arriving gas far away. Stiff vibrations are the harmonic ones above 1300 cm⁻¹, of the atoms around the reacting bonds alone. A slab's gap and edges are those of the whole thin slab at its k-points, surface states and underside included, so they aren't the material's own. Where a molecule has no bound empty level, its LUMO is a state of its box. The dipole is the whole cell's, and is positive where its positive end is on top.", "in_order": [{"state": "the surface before the step", "is": "a minimum", "lengths_Å": {"F143–Zr25": 1.87}, "bonded_neighbours_Å": {"Zr25": "F143 1.87, F133 2.02, F110 2.03, F119 2.04, F124 2.05, F116 2.12", "F143": "Zr25 1.87"}, "bader_charges_e": {"Zr25": 2.88, "F143": -0.65}, "gap_eV": {"r²SCAN+rVV10": 5.56, "HSE06-D3(BJ)": 7.06}, "band_edges_from_the_vacuum_eV": {"r²SCAN+rVV10": {"highest_filled": -10.82, "lowest_empty": -5.26}, "HSE06-D3(BJ)": {"highest_filled": -11.98, "lowest_empty": -4.92}}, "dipole_e_Å": 0.01}, {"state": "the arriving gas", "is": "a molecule of ZnC₁₀H₁₄O₄", "lengths_Å": {"Zn161–O176": 1.93, "Zn161–O182": 1.93}, "stiff_vibrations_per_cm": [1428, 1567], "bonded_neighbours_Å": {"Zn161": "O176 1.93, O162 1.93, O168 1.93, O182 1.93", "O176": "C177 1.27, Zn161 1.93", "O182": "C180 1.27, Zn161 1.93"}, "bader_charges_e": {"Zn161": 1.39, "O176": -1.23, "O182": -1.23}, "homo_lumo_gap_eV": {"r²SCAN+rVV10": 3.69, "HSE06-D3(BJ)": 4.59}}, {"state": "the adsorbed complex", "is": "a minimum off the path, the lowest that was found with the gas whole, which may lie at another site", "energy_eV": -1.91, "lengths_Å": {"Zn161–O176": 1.91, "Zn161–O182": 1.92, "O162–Zr25": 2.12, "Zn161–F143": 2.18}, "stiff_vibrations_per_cm": [1404, 1548], "bonded_neighbours_Å": {"Zr25": "F143 1.95, F110 2.08, F119 2.08, F133 2.08, F116 2.12, F124 2.13, O162 2.12", "F143": "Zr25 1.95, Zn161 2.18", "Zn161": "O176 1.91, O182 1.92, O168 1.93, O162 2.28, F143 2.18", "O162": "C163 1.32, Zr25 2.12, Zn161 2.28", "O176": "C177 1.28, Zn161 1.91", "O182": "C180 1.27, Zn161 1.92"}, "bader_charges_e": {"Zr25": 2.88, "F143": -0.71, "Zn161": 1.43, "O162": -1.25, "O176": -1.23, "O182": -1.22, "sum over the atoms from the gas": 0.2}, "gap_eV": {"r²SCAN+rVV10": 1.49, "HSE06-D3(BJ)": 2.31}, "dipole_e_Å": 0.9, "other_bonds_since_the_reactants": "Zr25–O162 formed"}, {"state": "the surface after the step", "is": "a minimum", "lengths_Å": {"O176–Zr25": 2.06}, "stiff_vibrations_per_cm": [1316, 1497], "bonded_neighbours_Å": {"Zr25": "O182 2.05, O176 2.06, F119 2.07, F133 2.07, F110 2.08, F116 2.10, F124 2.13", "O176": "C177 1.29, Zr25 2.06", "O182": "C180 1.29, Zr25 2.05"}, "bader_charges_e": {"Zr25": 2.85, "O176": -1.23, "O182": -1.22}, "gap_eV": {"r²SCAN+rVV10": 3.07, "HSE06-D3(BJ)": 3.91}, "band_edges_from_the_vacuum_eV": {"r²SCAN+rVV10": {"highest_filled": -7.17, "lowest_empty": -4.1}, "HSE06-D3(BJ)": {"highest_filled": -7.66, "lowest_empty": -3.75}}, "dipole_e_Å": 1.0, "other_bonds_since_the_reactants": "Zr25–O182 formed"}, {"state": "the leaving gas", "is": "a molecule of ZnC₅H₇O₂F", "lengths_Å": {"Zn161–F143": 1.76}, "bonded_neighbours_Å": {"F143": "Zn161 1.76", "Zn161": "F143 1.76, O168 1.90, O162 1.90"}, "bader_charges_e": {"F143": -0.73, "Zn161": 1.37}, "homo_lumo_gap_eV": {"r²SCAN+rVV10": 3.91, "HSE06-D3(BJ)": 4.74}}]}, "structures": {"about": "Positions in Å of the reacting groups and the atoms that hold them, with the vacuum along +z. The minima and saddles are r²SCAN+rVV10's. The slab is periodic in its plane, so two bonded atoms may be printed a cell apart.", "the surface before the step": "Zr25 15.18 11.83 17.91; F110 17.09 11.22 18.23; F116 15.98 12.85 16.23; F119 13.26 11.81 17.20; F124 15.23 10.32 16.52; F133 14.82 13.74 18.44; F143 14.66 11.03 19.52", "the surface after the step": "Zr25 15.18 11.85 17.94; F110 17.09 11.04 18.05; F116 16.04 12.89 16.33; F119 13.23 11.65 17.27; F124 15.26 10.39 16.40; F133 14.33 13.73 18.16; O176 14.64 10.28 19.16; C177 15.16 9.82 20.25; C178 14.72 8.47 20.65; C179 16.09 10.55 21.00; C180 16.45 11.87 20.71; C181 17.46 12.60 21.52; O182 15.93 12.53 19.73; H183 15.15 7.74 19.95; H184 13.64 8.39 20.58; H185 15.06 8.21 21.66; H186 16.52 10.09 21.87; H187 18.37 12.67 20.92; H188 17.68 12.10 22.45; H189 17.12 13.62 21.69"}, "run_times": ["search for a molecule's low forms with the learned potential OrbMol-v2, 2 runs (16 to 29 atoms): 131 to 490 s each on 8 vCPUs (AMD EPYC).", "search for the step's paths with the learned potential PET-MAD and D3(BJ), 2 runs (189 atoms): 13,604 to 23,070 s each on 16 vCPUs (AMD EPYC).", "r²SCAN+rVV10 relaxation, with the learned potential PET-MAD choosing the steps, 12 runs (160 to 189 atoms): 53 to 331 s each on 16 vCPUs (AMD EPYC, AMD EPYC 9755, Intel Xeon 6975P-C).", "r²SCAN+rVV10 single point, with a search for lower electronic states, 12 runs (160 to 189 atoms): 111 to 727 s each on 16 vCPUs (AMD EPYC, Intel Xeon 6975P-C, Intel Xeon Platinum 8488C).", "r²SCAN+rVV10 relaxation of a molecule in the DFT code, with the learned potential PET-MAD choosing the steps (29 atoms): 57 s on 16 vCPUs (Intel Xeon).", "r²SCAN+rVV10 single point of a molecule in the DFT code, with a search for lower electronic states, 3 runs (16 to 29 atoms): 31 to 149 s each on 16 vCPUs (AMD EPYC, Intel Xeon).", "r²SCAN+rVV10 search for saddles and their ends in the DFT code, with the learned potential PET-MAD choosing the steps, 2 runs (189 atoms): 9,611 to 27,669 s each on 16 vCPUs (AMD EPYC, Intel Xeon 6975P-C).", "search for the lowest product with the learned potential PET-MAD and D3(BJ) (189 atoms): 617 s on 16 vCPUs (Intel Xeon).", "r²SCAN+rVV10 relaxation of a molecule in the DFT code, with the learned potential PET-MAD choosing the steps, 2 runs (16 atoms): 69 to 77 s each on 8 vCPUs (Intel Xeon).", "r²SCAN+rVV10 single point of a molecule in the DFT code, with a search for lower electronic states, 2 runs (16 atoms): 60 to 114 s each on 8 vCPUs (AMD EPYC 9755, Intel Xeon).", "rev-vdW-DF2 single point of a molecule in the DFT code, with a search for lower electronic states, 3 runs (16 to 29 atoms): 24 to 41 s each on 16 vCPUs (AMD EPYC, Intel Xeon 6975P-C).", "RPBE single point of a molecule in the DFT code, with a search for lower electronic states, 3 runs (16 to 29 atoms): 15 to 17 s each on 16 vCPUs (AMD EPYC).", "HSE06-D3(BJ) single point of a molecule in the DFT code, with a search for lower electronic states, 2 runs (16 to 29 atoms): 12 s each on one H100.", "ωB97M-V single point of a molecule in the DFT code, with a search for lower electronic states, 2 runs (16 to 29 atoms): 17 to 21 s each on one H100.", "rev-vdW-DF2 single point of a molecule in the DFT code, with a search for lower electronic states (16 atoms): 31 s on 8 vCPUs (AMD EPYC).", "RPBE single point of a molecule in the DFT code, with a search for lower electronic states (16 atoms): 22 s on 8 vCPUs (AMD EPYC).", "rev-vdW-DF2 single point, with a search for lower electronic states, 5 runs (160 to 189 atoms): 52 to 164 s each on 16 vCPUs (AMD EPYC, Intel Xeon 6975P-C).", "RPBE single point, with a search for lower electronic states, 5 runs (160 to 189 atoms): 42 to 238 s each on 16 vCPUs (AMD EPYC, AMD EPYC 9755, Intel Xeon 6975P-C, Intel Xeon Platinum 8259CL).", "HSE06-D3(BJ) single point, with a search for lower electronic states, 2 runs (160 to 173 atoms): 23 to 28 s each on one H200.", "ωB97M-V single point, with a search for lower electronic states, 2 runs (160 to 173 atoms): 59 to 75 s each on one H200.", "HSE06-D3(BJ) single point, with a search for lower electronic states, 3 runs (173 to 189 atoms): 26 to 29 s each on one H100.", "ωB97M-V single point, with a search for lower electronic states, 3 runs (173 to 189 atoms): 65 to 72 s each on one H100.", "r²SCAN+rVV10 force constants by finite differences in the DFT code, 5 runs (29 to 189 atoms): 436 to 2,647 s each on 16 vCPUs (AMD EPYC, Intel Xeon, Intel Xeon 6975P-C).", "r²SCAN+rVV10 force constants by finite differences in the DFT code (16 atoms): 154 s on 8 vCPUs (AMD EPYC).", "search for low forms with the learned potential PET-MAD and D3(BJ) (173 atoms): 2,423 s on 16 vCPUs (Intel Xeon).", "r²SCAN+rVV10 relaxation of a molecule in the DFT code, with the learned potential OrbMol-v2 choosing the steps, 2 runs (16 to 29 atoms): 26 to 203 s each on 16 vCPUs (AMD EPYC).", "HSE06-D3(BJ) single point of a molecule in the DFT code, with a search for lower electronic states, 2 runs (16 to 29 atoms): 13 to 16 s each on one H200.", "ωB97M-V single point of a molecule in the DFT code, with a search for lower electronic states, 2 runs (16 to 29 atoms): 20 to 28 s each on one H200."]}